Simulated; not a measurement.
{"title": "Rh dissolved in Mo₂C", "series": ["Guests in Mo₂C, between the sites", "Guests in Mo₂C, on the C site", "Guests in Mo₂C, on the Mo site", "Rh in conducting carbides, between the sites", "Rh in conducting carbides, on a metal's site", "Rh in conducting carbides, on a non-metal's site"], "method": "Plane-wave PAW DFT in our DFT code, in a neutral periodic cell of the ideal crystal, of fixed size, at 0 K, with no zero-point energy or spin–orbit coupling. The learned potential PET-OMat-S 1.0 proposed starting structures, and gives none of the values. r²SCAN relaxed them with quicker settings: a 2×2×2 k-mesh, a smearing of 0.2 eV, coarser grids, larger cores for a host's late metals, and plane waves that fade out around 390 eV. r²SCAN's energies are single points at those structures, on a 6×6×5 mesh (interpolated from a coarser one) with that cutoff at 450 eV and a search for lower electronic and magnetic states, and are extrapolated from a smearing of 0.1 eV to none. PBEsol, RPBE and optB86b-vdW gave single points on the coarse mesh, with spin only where r²SCAN has moments and with those structures stretched to each one's own lattice, and take r²SCAN's correction for the mesh.", "definitions": "A solution energy is that of putting one guest atom in the crystal, and is positive where that costs energy. The guest comes from face-centred cubic Rh. A removed host atom goes to a reservoir at either of two limits. Each is where the host meets that pure element (body-centred cubic Mo; diamond) or, if that comes first, where the other element's vacancies cost nothing. Each method has its own limits, which are named as in r²SCAN. These are outer bounds, which ignore antisites, the host's other compounds and any that the guest would form. A relaxation volume is by how much the defect would swell the crystal at a fixed shape (which the bulk modulus also assumes), from the cell's pressure. The strain energy is roughly what that swelling would take off the solution energy, and hasn't been taken off. A route's highest saddle includes the making of any vacancy, and so is its activation energy in equilibrium, along its easiest direction. Routes and sites that aren't listed aren't compared, and may be lower.", "known_errors": "These solution energies haven't been checked against measurements. Interstitials' barriers in compounds haven't been checked against measurements. In compounds, activation energies were on average 51% off the measured ones, and 9 of 10 were too high. That misses our mark for the values. In tests, a final mesh 1.6 times as dense moved 9 solution energies by 0.03 eV on average (0.9% of their size, and 0.06 eV at most). Cells of twice the size moved 15 solution energies by 0.05 eV on average (1.4% of their size, and 0.19 eV at most). VASP in our DFT code's place moved 9 solution energies by 0.01 eV on average (0.3% of their size, and 0.03 eV at most).", "host": {"name": "Mo₂C", "structure": "anti-α-PbO₂ type", "space_group": "Pbcn (60)", "r²SCAN lattice constants, Å": [4.725, 6.052, 5.209], "r²SCAN bulk modulus, GPa": 308, "supercell": "144 sites, at least 12.05 Å from their images", "formation energy, eV per atom": {"r²SCAN": -0.17, "PBEsol": -0.2, "RPBE": -0.18, "optB86b-vdW": -0.19}, "r²SCAN mean Bader charges, e": {"Mo": 0.8, "C": -1.61}, "r²SCAN chemical potentials, in eV from the pure elements'": {"Mo-rich": {"Mo": 0.0, "C": -0.51}, "C-rich": {"Mo": -0.25, "C": 0.0}}}, "sites": {"on the Mo site": {"solution energy, eV": {"against pure Mo": {"r²SCAN": 0.9, "PBEsol": 0.99, "RPBE": 0.91, "optB86b-vdW": 0.96}, "Mo-rich": {"r²SCAN": 0.9, "PBEsol": 0.99, "RPBE": 0.91, "optB86b-vdW": 0.96}, "C-rich": {"r²SCAN": 0.65, "PBEsol": 0.68, "RPBE": 0.64, "optB86b-vdW": 0.68}}, "agreement": "r²SCAN, PBEsol, RPBE and optB86b-vdW put its value against pure Mo from 0.90 to 0.99 eV, a spread of 10% of r²SCAN's value.", "in r²SCAN": {"guest's nearest atoms' distances, Å": {"C": [2.08, 2.11, 2.12]}, "guest's Bader charge, e": -0.12, "guest's Bader volume, Å³": 15.5, "guest's moment, μB": 0.0, "relaxation volume, Å³": -0.9, "those distances in the perfect crystal, Å": {"C": [2.1, 2.1, 2.13]}, "guest's distance from the site, Å": 0.03, "largest move of a host atom, Å": 0.09, "strain energy of the fixed cell, eV": 0.0, "atoms around the guest (x y z from it, Å)": "C 1.15 -1.51 -0.84; C -1.22 1.49 -0.87; C -1.20 0.00 1.75; Mo 2.31 0.00 -1.75; Mo -0.01 1.48 -2.54; Mo -2.40 1.49 0.86; Mo 2.37 -1.55 0.84; Mo -2.38 -1.52 0.90; Mo 2.38 1.54 0.89; Mo -0.05 -2.99 0.03; Mo -0.04 -1.54 -2.57; Mo -0.01 1.46 2.63; Mo -2.45 0.05 -1.76; Mo -0.06 3.03 0.02; Mo -0.07 -1.53 2.64"}}, "on the C site": {"solution energy, eV": {"against pure C": {"r²SCAN": 4.72, "PBEsol": 5.08, "RPBE": 4.74, "optB86b-vdW": 4.84}, "Mo-rich": {"r²SCAN": 4.21, "PBEsol": 4.47, "RPBE": 4.19, "optB86b-vdW": 4.28}, "C-rich": {"r²SCAN": 4.72, "PBEsol": 5.08, "RPBE": 4.74, "optB86b-vdW": 4.84}}, "agreement": "r²SCAN, PBEsol, RPBE and optB86b-vdW put its value against pure C from 4.72 to 5.08 eV, a spread of 8% of r²SCAN's value.", "in r²SCAN": {"guest's nearest atoms' distances, Å": {"Mo": [2.28, 2.28, 2.3, 2.87, 2.87, 2.9, 2.92, 2.94]}, "guest's Bader charge, e": -0.97, "guest's Bader volume, Å³": 16.5, "guest's moment, μB": 0.0, "relaxation volume, Å³": 13.6, "those distances in the perfect crystal, Å": {"Mo": [2.1, 2.1, 2.1, 2.1, 2.13, 2.13]}, "guest's distance from the site, Å": 1.18, "largest move of a host atom, Å": 0.61, "strain energy of the fixed cell, eV": 0.1, "atoms around the guest (x y z from it, Å)": "Mo -0.04 0.10 -2.27; Mo -0.04 1.98 1.14; Mo 0.19 -1.98 1.17; Mo 2.34 -1.41 -0.88; Mo 2.36 0.06 1.63; Mo -2.33 0.11 1.72; Mo 2.37 1.49 -0.83; Mo -2.33 1.55 -0.92; Mo -2.40 -1.49 -0.91; C -1.21 -2.99 -0.01; C -1.20 -1.48 2.63; C -1.24 -1.54 -2.67; C 1.27 1.56 2.66; C 1.28 1.63 -2.65; Mo 0.03 -2.90 -1.71; C -1.25 3.16 -0.05; Mo 0.01 0.07 3.45"}}, "added, as an interstitial": {"solution energy, eV": {"r²SCAN": 4.85, "PBEsol": 4.99, "RPBE": 4.86, "optB86b-vdW": 4.81}, "agreement": "r²SCAN, PBEsol, RPBE and optB86b-vdW put it from 4.81 to 4.99 eV, a spread of 4% of r²SCAN's value.", "in r²SCAN": {"form": "The guest lies off the sites, 1.61 Å from the nearest.", "guest's nearest atoms' distances, Å": {"Mo": [2.27, 2.34, 2.46, 2.51, 2.71, 2.75], "C": [2.37, 2.4, 2.66]}, "guest's Bader charge, e": -0.58, "guest's Bader volume, Å³": 14.8, "guest's moment, μB": 0.0, "relaxation volume, Å³": 16.3, "atoms around the guest (x y z from it, Å)": "Mo 1.65 -0.47 1.49; Mo -1.51 1.77 0.15; C -2.29 -0.17 -0.61; C 2.32 -0.15 -0.62; Mo -1.41 -1.99 0.34; Mo 1.23 1.46 -1.64; C -0.03 -1.76 2.00; Mo -1.21 -0.15 -2.42; Mo 1.33 -1.81 -1.58; C 0.06 2.94 -0.68; Mo -1.11 -0.14 2.82; Mo 1.18 2.78 1.08; C 0.02 -3.19 -0.64; C -2.38 1.33 2.00; C 2.46 1.37 2.03", "strain energy of the fixed cell, eV": 0.14}}}, "compared": {"Mo-rich": {"lowest of these sites": {"r²SCAN": "Mo site", "PBEsol": "Mo site", "RPBE": "Mo site", "optB86b-vdW": "Mo site"}, "each route's highest saddle over the guest on its lowest site, eV": {"as an interstitial": {"r²SCAN": 4.96, "PBEsol": 5.1, "RPBE": 4.92, "optB86b-vdW": 4.9}, "by Mo vacancies": {"r²SCAN": 4.85, "PBEsol": 5.39, "RPBE": 4.78, "optB86b-vdW": 5.14}}, "lowest of these routes": {"r²SCAN": "by Mo vacancies", "PBEsol": "as an interstitial", "RPBE": "by Mo vacancies", "optB86b-vdW": "as an interstitial"}}, "C-rich": {"lowest of these sites": {"r²SCAN": "Mo site", "PBEsol": "Mo site", "RPBE": "Mo site", "optB86b-vdW": "Mo site"}, "each route's highest saddle over the guest on its lowest site, eV": {"as an interstitial": {"r²SCAN": 5.21, "PBEsol": 5.4, "RPBE": 5.2, "optB86b-vdW": 5.18}, "by Mo vacancies": {"r²SCAN": 4.6, "PBEsol": 5.09, "RPBE": 4.51, "optB86b-vdW": 4.86}}, "lowest of these routes": {"r²SCAN": "by Mo vacancies", "PBEsol": "by Mo vacancies", "RPBE": "by Mo vacancies", "optB86b-vdW": "by Mo vacancies"}}}, "run_times": ["r²SCAN relaxation of the perfect supercell, in our DFT code (144 atoms): 133 s on 16 vCPUs (AMD EPYC).", "r²SCAN single points at the full cutoff, on the fine mesh with a search for lower electronic states, and on the coarse mesh, in our DFT code (144 atoms): 696 s on 32 vCPUs (AMD EPYC).", "single points in PBEsol, RPBE, optB86b-vdW, in our DFT code (144 atoms): 395 s on 8 vCPUs (AMD EPYC).", "relaxations of a reference crystal or molecule in each functional, in our DFT code, 8 runs (1 to 12 atoms): 5 to 66 s each on 8 vCPUs (AMD EPYC, Intel Xeon).", "a search for single sites' forms with the learned potential PET-OMat-S 1.0, which only proposes structures, 2 runs (144 atoms): 79 to 143 s each on 4 vCPUs (AMD EPYC).", "r²SCAN relaxations of one site, in our DFT code, 2 runs (144 atoms): 456 to 1,137 s each on 8 vCPUs (AMD EPYC 9755).", "r²SCAN single points at the full cutoff, on the fine mesh with a search for lower electronic states, and on the coarse mesh, in our DFT code, 5 runs (144 to 145 atoms): 42 to 50 s each on one H100.", "single points in PBEsol, RPBE, optB86b-vdW, in our DFT code, 3 runs (144 to 145 atoms): 12 to 24 s each on one H100.", "a search for forms and paths with the learned potential PET-OMat-S 1.0, which only proposes structures (145 atoms): 949 s on 8 vCPUs (Intel Xeon).", "a stretch of the search for the lowest path, which is many r²SCAN relaxations and elastic bands, in our DFT code (145 atoms): 692 s on one H100."]}